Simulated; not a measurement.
{"molecule": "TiF3(OH)", "what": "The cross section and rate for the ionisation of trifluoro(hydroxo)titanium by electrons, with its polarisability, in the gas", "formula": "HF3OTi", "ligands": {"OH": "hydroxo"}, "about": "Each species is calculated as one molecule in vacuum, in its lowest form found. Molecules are chosen to fill series, and some have never been made.", "series": ["The ions of MF3(OH), in the gas", "The ions of TiF3X, in the gas", "The ions of TiFₙ(OH), in the gas", "The ions of TiF₄₋ₙ(OH)ₙ, in the gas"], "method": {"structure": "The lowest form found of the neutral, a singlet, from starts that the learned potential OrbMol-v2 proposed. It was relaxed in ωB97X-D3(BJ), in PySCF.", "cross_section": "The binary-encounter-Bethe (BEB) model of Kim and Rudd (Phys. Rev. A 50, 3954), a formula with no fitted constant, on the binding and kinetic energies of Hartree–Fock orbitals from PySCF 2.15.1. Those are in def2-TZVP. The level with the largest share (100%) of the orbital that ωB97X-D3(BJ)'s ion lacks is moved to ωB97M-V's vertical ionisation energy, as is any that lies above that, and the others keep Hartree–Fock's energies, which are often too deep. The rates depend strongly on those levels, so they're rougher than the peak. It's the total over all the ions that a collision gives, but leaves out excitation followed by autoionisation. Orbitals of like energies are listed together. Atoms beyond Ne have that basis uncontracted, and SBKJC core potentials, after Huo and Kim (Chem. Phys. Lett. 319, 576). Ionisation from those cores is left out.", "on_G₀W₀'s_levels": "The same sum, on ωB97X-D3(BJ)'s orbitals in that basis, with their binding energies from PySCF's G₀W₀ (density-fitted, by analytic continuation), and with no level moved. Each estimates a band of the photoelectron spectrum, without spin–orbit coupling, though beyond about 20 eV a real band often breaks up into satellites. Levels that DFT puts deeper than 40 eV only keep DFT's energies, and are marked so. A level's make-up is Löwdin's, in the free atoms' orbitals.", "dipole_and_polarisability": "ωB97M-V without its VV10 term, in PySCF, with all electrons in x2c-TZVPPall and diffuse functions. The polarisability is the electronic part alone, from the dipole in small static fields."}, "checks_against_measurements": ["On 1 measured peak cross section of a transition metal's compound, BEB on Hartree–Fock's levels is off by 0.30 Å² (2.0%), but that is too few to judge. BEB on G₀W₀'s levels is off by 9.7%.", "The rates, and the cross sections away from the peak, aren't checked.", "On 23 measured first photoelectron bands of transition metals' compounds (mostly closed shells), G₀W₀ is off by a mean of 0.25 eV (2.6%) and at most 0.7 eV, which passes the limit of 5% that was set beforehand. Their deeper levels aren't checked.", "On 16 measured polarisabilities (of hydrides, halides, three metallocenes and OsO4), ωB97M-V is off by a mean of 0.31 Å³ (3.6%), which passes the limit of 6% that was set beforehand, as do its trends. It had no case like this one, so this counts as unchecked."], "vertical_ionisation_energy_eV": {"ωB97M-V": 13.12, "PBE0-D3(BJ)": 12.95, "r²SCAN-D4": 12.72, "B2GP-PLYP-D3(BJ)": 13.13, "CCSD(T)": 13.19}, "Hartree–Fock_orbitals_[binding_eV,kinetic_eV,electrons]": [[15.1, 61.3, 2, "moved to the ionisation energy"], [15.4, 63.2, 2], [17.6, 83.5, 6], [18.1, 80.1, 2], [18.6, 80.3, 6], [19.0, 84.8, 4], [20.1, 58.2, 2], [36.7, 76.1, 2], [42.4, 107.8, 6], [55.4, 66.2, 6], [85.6, 37.7, 2], [560.6, 794.4, 2], [715.6, 1013.4, 6]], "BEB_cross_section_Å²": {"15 eV": 0.087, "20 eV": 0.725, "30 eV": 2.93, "50 eV": 5.34, "70 eV": 6.44, "100 eV": 7.03, "200 eV": 6.58, "500 eV": 4.41, "1000 eV": 2.83}, "its_peak": {"eV": 118, "Å²": 7.1}, "BEB_rate_coefficient_for_Maxwellian_electrons_m³_per_s": {"kT = 2 eV": {"value": 1.7e-17, "with_the_methods'_highest_and_lowest_ionisation_energies": [1.6e-17, 2e-17]}, "kT = 3 eV": {"value": 2.7e-16, "with_the_methods'_highest_and_lowest_ionisation_energies": [2.7e-16, 3e-16]}, "kT = 5 eV": {"value": 3.3e-15, "with_the_methods'_highest_and_lowest_ionisation_energies": [3.2e-15, 3.4e-15]}, "kT = 10 eV": {"value": 2.7e-14, "with_the_methods'_highest_and_lowest_ionisation_energies": [2.7e-14, 2.8e-14]}}, "on_G₀W₀'s_levels": {"G₀W₀_levels_[binding_eV,kinetic_eV,electrons,make-up]": [[13.4, 66.8, 4, "80% O 2p"], [15.0, 87.7, 2, "100% F 2p"], [15.3, 83.8, 4, "94% F 2p"], [15.7, 81.9, 2, "94% F 2p"], [16.1, 81.2, 6, "82% F 2p"], [16.5, 86.6, 4, "81% F 2p"], [18.3, 61.0, 2, "68% O 2p"], [31.7, 76.8, 2, "74% O 2s"], [36.3, 109.5, 6, "90% F 2s"], [47.3, 65.0, 6, "95% Ti 3p", "DFT's"], [72.4, 37.0, 2, "97% Ti 3s", "DFT's"], [524.0, 793.8, 2, "100% O 1s", "DFT's"], [673.9, 1012.9, 6, "100% F 1s", "DFT's"]], "BEB_cross_section_Å²": {"15 eV": 0.128, "20 eV": 1.51, "30 eV": 4.1, "50 eV": 6.83, "70 eV": 8.03, "100 eV": 8.6, "200 eV": 7.87, "500 eV": 5.19, "1000 eV": 3.3}, "its_peak": {"eV": 111, "Å²": 8.62}, "BEB_rate_coefficient_for_Maxwellian_electrons_m³_per_s": {"kT = 2 eV": 3.2e-17, "kT = 3 eV": 5e-16, "kT = 5 eV": 5.3e-15, "kT = 10 eV": 3.9e-14}, "agreement": "Its first level, at 13.35 eV, is 2% above ωB97M-V's vertical ionisation energy. Its peak is 22% above that on Hartree–Fock's levels, and its rate at kT = 3 eV is 82% above theirs."}, "in_ωB97M-V": {"dipole_moment_D": 2.42, "mean_polarisability_Å³": 5.64}, "atoms_in_ωB97X-D3(BJ)_Å": "Ti 0.000 0.000 0.000; F -0.545 -1.540 -0.639; F -1.403 0.843 0.632; F 1.177 -0.259 1.273; O 0.741 0.956 -1.287; H 0.529 1.358 -2.131", "run_times": ["ωB97X-D3(BJ) relaxations of a neutral species, with its vibrations, and its single points in four functionals and with spin–orbit coupling, and its ions at that structure, its Hartree–Fock orbitals and its dipole in small fields, in PySCF (6 atoms): 414 s on 4 vCPUs (AMD EPYC).", "ωB97X-D3(BJ) single points of a neutral and its cation, with the neutral's Hartree–Fock orbitals and G0W0 levels, in PySCF (6 atoms): 47 s on 4 vCPUs (Intel Xeon)."]}